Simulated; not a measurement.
{"material": "amorphous Ge₃₁Si₁₃In₁₂Se₄₄", "nominal_atomic_percent": {"Ge": 31.0, "In": 12.0, "Se": 44.0, "Si": 13.0}, "how_its_cells_were_made": "A learned potential (a NEP) cooled 6 melts of about 100 atoms (starting temperature 1200 K) at 0.7 K/ps, under 0.3 GPa, and another, PET-MAD, annealed them. VASP, in r²SCAN+rVV10 without spin, then relaxed each glass's atoms and volume at 0 K. The melts were cooled under a load, which was chosen to bring six trial glasses near their measured densities. So fast a quench leaves more disorder than a real glass has, and the composition may really crystallise or unmix.", "cell": "Number 1 of 6. One cell's values scatter about the glass's.", "atoms_in_the_cell": {"Ge": 31, "In": 12, "Se": 44, "Si": 13}, "structure": {"method": "A learned potential's quench, last relaxed in r²SCAN+rVV10 by our DFT code.", "cubic_cell_side_angstrom": 13.819, "positions_angstrom": {"Ge": [[6.63, 6.52, 13.07], [8.9, 4.14, 10.95], [13.3, 1.28, 4.84], [8.76, 1.73, 10.61], [6.68, 1.02, 11.63], [13.09, 10.74, 10.87], [2.96, 13.69, 3.24], [6.78, 7.54, 1.45], [13.46, 6.54, 2.08], [11.09, 13.6, 8.4], [1.74, 0.51, 5.38], [5.82, 9.85, 1.19], [1.43, 6.59, 6.13], [3.76, 11.82, 6.64], [12.36, 3.84, 8.18], [1.82, 5.36, 9.86], [4.76, 12.48, 4.46], [11.39, 3.2, 13.53], [5.6, 5.98, 3.14], [4.34, 10.24, 12.87], [9.47, 12.98, 13.38], [11.95, 1.67, 6.93], [10.51, 1.13, 12.22], [13.37, 4.97, 5.95], [0.52, 8.81, 6.74], [6.66, 0.38, 7.3], [4.42, 10.38, 3.23], [4.9, 13.47, 10.75], [0.3, 9.06, 9.2], [3.48, 12.57, 12.56], [8.85, 0.81, 8.35]], "In": [[10.37, 10.48, 13.78], [9.43, 5.59, 6.25], [2.3, 4.57, 1.61], [2.96, 0.74, 0.51], [8.13, 10.85, 2.79], [0.77, 1.08, 11.0], [12.87, 6.77, 12.13], [9.93, 2.47, 3.4], [2.78, 2.89, 6.19], [0.53, 10.6, 4.7], [9.41, 8.11, 1.32], [7.09, 10.6, 12.46]], "Se": [[1.61, 12.42, 11.08], [11.96, 8.17, 6.61], [8.36, 11.93, 10.33], [7.56, 4.58, 4.0], [12.06, 11.95, 4.48], [1.43, 12.43, 6.8], [7.07, 13.45, 13.56], [13.04, 1.02, 2.46], [11.25, 11.23, 7.99], [2.59, 9.19, 9.81], [13.4, 6.71, 9.49], [9.4, 8.28, 4.04], [3.6, 1.1, 9.19], [12.69, 11.81, 0.53], [3.32, 7.21, 1.02], [0.81, 3.1, 9.08], [2.15, 11.28, 2.68], [8.64, 8.77, 8.22], [1.25, 5.21, 12.55], [6.0, 2.67, 6.93], [11.42, 6.39, 0.58], [3.1, 5.3, 7.27], [4.71, 2.78, 0.68], [2.39, 7.25, 4.04], [0.78, 1.89, 13.43], [4.1, 2.97, 3.87], [7.25, 1.12, 3.54], [11.26, 4.42, 11.33], [9.71, 13.32, 2.06], [12.93, 8.91, 2.85], [12.04, 0.0, 10.65], [11.91, 5.66, 4.03], [3.74, 9.45, 6.92], [8.97, 3.26, 0.58], [4.68, 4.04, 10.71], [8.4, 11.67, 5.33], [0.16, 9.2, 12.76], [0.6, 3.45, 4.41], [10.95, 9.34, 11.21], [5.38, 7.6, 9.67], [9.64, 2.3, 6.53], [8.09, 5.21, 8.99], [6.03, 7.52, 5.06], [8.36, 7.73, 11.86]], "Si": [[5.73, 3.0, 12.5], [4.83, 13.11, 8.43], [7.59, 4.34, 12.95], [2.9, 6.85, 12.67], [4.85, 6.23, 11.47], [6.21, 2.85, 4.64], [4.11, 8.62, 4.82], [6.9, 13.28, 5.12], [11.57, 7.96, 4.41], [11.96, 12.82, 2.38], [9.72, 10.37, 9.51], [2.37, 9.0, 12.06], [7.65, 7.34, 9.73]]}}, "density": {"method": "The volume that VASP's r²SCAN+rVV10 gave after the learned potential's quench.", "known_error": "It was about 4% under the measured density in 32 chalcogenide glasses and films.", "g_per_cm3": 4.7}, "thermal_conductivity": {"method": "Calculated by the harmonic theory of Allen and Feldman, in r²SCAN+rVV10 without spin, by our plane-wave PAW DFT code. That relaxed the cell's atoms again at its volume, to 0.003 eV/Å, and found its force constants by perturbation theory, at 300 eV and Γ. They were interpolated to 4×4×4 wavevectors, with the long-ranged forces of the Born charges. A mode's diffusivity sums its couplings to the others by the heat flux, and we gave that sum's delta function a Gaussian's standard deviation of 0.45 meV, which is four spacings of the lower half of the modes. The modes have Bose–Einstein statistics, and the structure is frozen at every temperature. Anharmonicity, the long free paths of sound waves, any electrons' heat and a film's interfaces are left out.", "known_error": "It usually reads low, and it failed its check on changes. For about 35 chalcogenide glasses and films at room temperature, it gave a median of about 0.75 of the measured value, and 0.6 to 1.15 for eight in ten. Most bulk selenides read about 0.7, as did Ge₂Sb₂Te₅, the best-measured film, while one laboratory's films and two Te-rich glasses mostly read high. It followed the changes among bulk Ge–Ga–Se glasses, but among like tellurides it did worse than assuming none. Other temperatures are unchecked, and many such glasses soften or crystallise below 600 K.", "at_300_k_w_per_m_k": 0.213, "along_x_y_and_z_at_300_k_w_per_m_k": [0.207, 0.232, 0.2], "by_temperature_w_per_m_k": {"100 K": 0.188, "150 K": 0.202, "200 K": 0.208, "250 K": 0.211, "300 K": 0.213, "400 K": 0.215, "500 K": 0.216, "600 K": 0.216}}, "dielectric_response": {"method": "Perturbation theory in r²SCAN+rVV10 by our DFT code, on one shifted k-point, with the ions' part from the harmonic modes at Γ. One soft mode can dominate that part in a cell.", "known_error": "These weren't checked against measurements, and defect levels in a quenched cell's gap can inflate them. In 99 chalcogenide cells the electronic constant was a median 6% above that of a method in VASP, and the static one 9%. In this cell, the program warned that the k-points may be too few for this response.", "electronic_dielectric_constant": 11.9, "static_dielectric_constant": 22.7, "mean_born_charges_e": {"Ge": 1.17, "In": 2.72, "Se": -2.09, "Si": 1.77}}, "run_times": ["r²SCAN+rVV10 relaxation, perturbation theory with a field and Allen–Feldman sums in our DFT code (100 atoms): 906 s on 16 vCPUs (AMD EPYC)."]}